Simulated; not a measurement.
{"formula": "C10H10Cu3N4O12", "space_group": "P2_1/c", "property": "orbital make-up of the electronic states", "method": {"name": "r²SCAN+rVV10, with Löwdin's projections of the states", "program": "our DFT code", "known_error": "In our tests on 61 crystals, our DFT code and VASP agreed within 0.05 eV on a centre and 1 point on a share nine times in ten, but another choice of orbitals often changes a share by 10 to 60% of itself, and typically moves a centre by 0.1 eV, or by 0.3 for an early metal's d and 0.7 for a metal's p."}, "notes": ["Our DFT code projects the states on free atoms' orbitals, made orthogonal by Löwdin's method, and our own script averages over energy, so counts and shares are approximate.", "A shell's centre is the mean energy of the middle 80% of its filled states, over all its element's atoms, and its marks are the means around their 10% and 90% points. Its count includes its share of the bonds, so a formally empty shell has one too.", "Energies are from the valence-band top, and states are counted down to −12 eV. A shell may have gaps between its marks, so its centre is a mean and needn't be a level. Weight in a distant band can pull a mark far out, and the centre too.", "The shares of the highest filled and the lowest empty state are means over any states that are degenerate with them. Those within 0.3 eV can differ, since a flatter band nearby can outweigh that state.", "The rest of the states lies in shells that aren't named, such as most elements' outer s, or in no orbital, as between the atoms. Most metals' empty p shells aren't projected on, so their neighbours' counts and shares take in part of that weight.", "The remaining notes are on the crystal's structure and ground state.", "r²SCAN binds monovalent Cu in oxides too weakly against divalent Cu and the metal, by about 0.1 eV for each Cu atom in our test against measurement. So it makes Cu₂O unstable against CuO and Cu, though the real one is stable.", "Without a U, the gap in r²SCAN+rVV10 of a compound with moments on an open d shell can be several times too narrow.", "r²SCAN+rVV10 can choose the wrong magnetic order, or give one to a crystal that really has none."], "caution": "Some of these results are doubtful; see the notes after them.", "values": {"filled_shells": {"Cu 3d": {"electrons_per_atom": 9.2, "centre_eV": -1.95, "lower_mark_eV": -4.4, "upper_mark_eV": -0.5}, "C 2p": {"electrons_per_atom": 2.4, "centre_eV": -5.62, "lower_mark_eV": -10.8, "upper_mark_eV": -1.0}, "O 2p": {"electrons_per_atom": 4.8, "centre_eV": -4.15, "lower_mark_eV": -8.0, "upper_mark_eV": -1.2}, "N 2p": {"electrons_per_atom": 3.4, "centre_eV": -4.82, "lower_mark_eV": -9.4, "upper_mark_eV": -0.8}, "H 1s": {"electrons_per_atom": 0.4, "centre_eV": -7.16, "lower_mark_eV": -9.1, "upper_mark_eV": -4.4}}, "shares_within_0.3_eV_of_the_valence_band_top_percent": {"Cu 3d": 53, "O 2p": 30, "N 2p": 7, "C 2p": 3, "the rest": 5}, "shares_within_0.3_eV_of_the_conduction_band_bottom_percent": {"Cu 3d": 63, "O 2p": 20, "N 2p": 6, "C 2p": 2, "the rest": 8}, "shares_of_the_highest_filled_state_percent": {"Cu 3d": 34, "O 2p": 32, "N 2p": 19, "C 2p": 4, "the rest": 10}, "shares_of_the_lowest_empty_state_percent": {"Cu 3d": 64, "O 2p": 18, "N 2p": 6, "C 2p": 2, "H 1s": 1, "the rest": 9}, "other_spins_edge_below_the_valence_band_top_eV": 0.18, "other_spins_edge_above_the_conduction_band_bottom_eV": 0.36, "top_and_bottom_have_opposite_spins": false}, "structure": {"cell": {"a": 11.614, "b": 9.601, "c": 6.673, "beta": 107.92}, "sites": [["Cu", "2a", 0, 0, 0], ["Cu", "4e", 0.3883, 0.0106, 0.168], ["C", "4e", 0.0337, 0.7261, 0.9005], ["C", "4e", 0.0933, 0.2375, 0.6063], ["C", "4e", 0.1875, 0.1426, 0.6445], ["C", "4e", 0.2867, 0.2257, 0.6522], ["C", "4e", 0.4171, 0.2008, 0.7112], ["O", "4e", 0.0782, 0.6147, 0.8662], ["O", "4e", 0.0918, 0.6567, 0.4378], ["O", "4e", 0.3128, 0.6224, 0.4396], ["O", "4e", 0.3215, 0.5969, 0.9092], ["O", "4e", 0.454, 0.0757, 0.7381], ["O", "4e", 0.4835, 0.1924, 0.2348], ["N", "4e", 0.1345, 0.132, 0.089], ["N", "4e", 0.2518, 0.1392, 0.117], ["H", "4e", 0.1845, 0.0321, 0.6692], ["H", "4e", 0.2284, 0.6422, 0.438], ["H", "4e", 0.2335, 0.5971, 0.8876], ["H", "4e", 0.3488, 0.7151, 0.4424], ["H", "4e", 0.3594, 0.558, 0.049]], "relaxed_in": "r²SCAN+rVV10", "starting_structure": "a measured one from the Crystallography Open Database"}, "ground_state": {"method": "r²SCAN+rVV10", "program": "our DFT code", "energy_above_hull_meV_per_atom": 156, "magnetic_order": "ferrimagnetic", "kind_of_order_is_decided_in_this_method": false}, "notes_on_the_results": {"notes": ["What a shell has below the lowest energy that is counted, as in the 2s bands of N, O and F, is left out, so its count can be short. That limit may run through a band here, so the marks and centres of C 2p may depend on it.", "The remaining notes are on the crystal's structure and ground state.", "The magnetic order is undecided, since the lowest states are too close to rank with confidence."]}, "run_times": {"this_property": ["Our DFT code, r²SCAN+rVV10 single point with density of states (78 atoms, 36 k-points, 270-point k-mesh for the density of states, spin-polarised): 12 min on 16 vCPUs (AMD EPYC)."]}}